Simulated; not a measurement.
{"formula": "AgSeH", "space_group": "Ama2", "property": "relaxed structure and formation energy", "method": {"name": "r²SCAN", "program": "dft", "known_error": "On compounds other than oxides and halides in our tests, it missed measured formation enthalpies by 0.06 eV per atom and volumes by 1.6% on average. Its competing phases and elements may have used any of our builds. Put on one zero, their energies agreed within 0.13 meV per atom in nine of ten, but about one magnetic run in fifty ended in another state."}, "notes": ["A learned potential took the relaxation's first steps, and DFT finished it. No distortion of lower symmetry was looked for, except any that an order of spins or orbitals brings, so the crystal may be unstable against one.", "The hull is built from a list of measured and predicted phases of these elements, in the same method. Most of those were relaxed by a learned potential and then loosely by DFT, which in a few left the potential's cell as it was.", "In our tests the cohesive energies of 22 transition metals missed by 0.4 eV per atom on average, and a compound carries its elements' errors in proportion.", "The formation energy leaves out zero-point energy, which matters with so much hydrogen.", "The formation energy is relative to fcc Ag, H₂ molecules and trigonal Se.", "r²SCAN puts Cu's and Ag's filled d levels too high, so such a compound's gap is typically 0.6 to 1.1 eV too narrow, and can close."], "structure": {"cell": {"a": 6.036, "b": 6.693, "c": 5.977}, "sites": [["Ag", "4a", 0, 0, 0], ["H", "4b", 0.25, 0.0833, 0.4967], ["Se", "4b", 0.25, 0.2224, 0.3065]], "relaxed_in": "r²SCAN", "before_relaxation": {"source": "a calculated one, made by putting other elements into a structure from the Materials Project or the Crystallography Open Database and relaxing it with the learned potential PET-OMat", "space_group": "Ama2", "cell": {"a": 6.08, "b": 6.582, "c": 6.308}, "sites": [["Ag", "4a", 0, 0, 0], ["H", "4b", 0.25, 0.0772, 0.4593], ["Se", "4b", 0.25, 0.2298, 0.2865]]}}, "values": {"formation_energy_eV_per_atom": -0.062, "energy_above_hull_meV_per_atom": 12, "cohesive_energy_eV_per_atom": 2.64, "band_gap_eV": 0.72, "gap_is_direct": true, "least_direct_gap_eV": 0.72, "density_g_per_cm3": 5.17, "volume_Å3_per_atom": 20.12, "magnetic_order": "none", "dimensions_of_bonding": 3, "is_polar": true, "nearest_neighbours_Å": {"H–Se": 1.47, "Ag–Se": 2.66}, "neighbours": {"Ag": "4 Se (2 at 2.66 and 2 at 2.80 Å) and 2 Ag at 3.02 Å [AgSe₄ tetrahedron, angles 98 to 128°]", "H": "1 Se at 1.47 Å, facing 1 Se at 3.04 Å (Se–H···Se 167°)", "Se": "1 H at 1.47 Å and 4 Ag (2 at 2.66 and 2 at 2.80 Å)"}, "lowest_mixture_of_other_formulas": [{"formula": "Ag2Se", "space_group": "P2_12_12_1", "share_of_atoms": 0.5, "formation_energy_eV_per_atom": -0.132, "structure_is_from": "the Materials Project"}, {"formula": "H2Se", "space_group": "Pbcm", "share_of_atoms": 0.5, "formation_energy_eV_per_atom": -0.017, "structure_is_by_analogy": true}], "energy_above_that_mixture_meV_per_atom": 12}, "notes_on_the_results": {"notes": ["Through its 4 Se, Ag shares edges with 2 Ag, and corners with 8 Ag (Ag–Se–Ag 110 to 164°).", "Another structure of this formula, one from Alexandria in space group Aem2, is level with the crystal, and its volume is about 6% larger.", "No moments survive from a start with parallel spins.", "The band gap is direct, at Γ."]}, "run_times": {"relaxation_and_ground_state": ["r²SCAN single point, 3 runs (6 atoms): from 10 s (72 k-points, spin-polarised) to 19 s (300 k-points) on 4 vCPUs (Intel Xeon), summing to 48 s.", "r²SCAN relaxation (6 atoms, 150 k-points, 8 steps): 25 s on 4 vCPUs (Intel Xeon).", "r²SCAN single point with band energies, 2 runs (6 atoms, 192 k-points): 13 s (bands at 4 k-points) and 43 s (bands at 188 k-points) on 4 vCPUs (Intel Xeon).", "Together these used 8.6 vCPU-minutes."]}}